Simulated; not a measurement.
{"subject": "Segregation of P in place of Ni to the Σ5 (210)[001] symmetric tilt boundary of NiAl (CsCl type)", "series": ["Guests in place of Ni at the Σ5 (210)[001] symmetric tilt boundary of NiAl (CsCl type), in which the guest changes", "P in place of Ni at the grain boundaries of NiAl (CsCl type), in which the boundary changes"], "method": "Plane-wave PAW r²SCAN, at a cutoff of 480 eV, with no spin–orbit coupling, zero-point energy or entropy. The periodic cell has 176 sites and one guest for every 0.73 nm² of the boundary, 8.6 Å from its images. Its size is fixed, and its second boundary, whose atoms are held, is 14.4 Å away. The learned potential PET-MAD proposed forms at the boundary from 39 starts. r²SCAN relaxed 5 of those forms, mostly the likeliest to be lowest. The perfect crystal, in a cell of 128 sites, was searched likewise. Throughout, the perfect crystal included, the guest replaces one Ni atom. It may prefer another sort of site, which isn't compared here. A guest beside a vacancy wasn't tried, and a large one may lie lower there. Relaxations ran to 0.015 eV/Å, looser than the program's default, on 5 k-points with a Gaussian smearing of 0.25 eV. Each energy is a single point on 27 k-points, at a smearing of 0.15 eV, with a search for lower electronic states, extrapolated to no smearing. In those the program solves a few k-points and interpolates to the rest, which isn't its default, and the search's trials take a coarser mesh. The other cells' meshes are about as dense. The other methods are such single points on r²SCAN's lowest structures, scaled to their own volume of NiAl: PBEsol (360 eV, lengths × 0.9993) and RPBE (360 eV, lengths × 1.0186). Neighbours are an element's atoms up to 1.25 times as far as its nearest. A Bader charge is left out where the program warned that the basins are ill-defined. A segregation energy is a form's energy less that of the guest's lowest form in the perfect crystal, so a negative one means that the boundary binds it. Whether the guest would dissolve or precipitate isn't tested.", "known_errors": "In our tests on 6 cases in conducting compounds, twice the area moved the lowest segregation energy by 0.03 eV on average (3% of the mean size, and at most 0.05 eV), and the change in the work of separation by 0.02 eV on average (2% of the mean size, and at most 0.03 eV). Harder searches on other potentials found a form over 0.05 eV lower, in the bulk or at the boundary, in 1 of 20 random cases, and on the faces in 1 of 20. The wider cells were of NiAl, RuAl and TiN, the searches were in those, ZrN and TaN, and neither had a silicide or an antisite.", "lab_check": "Too few measurements could be compared to pass or fail our segregation energies in conducting compounds. Against the only one, a loosely measured free energy in NiAl, r²SCAN bound the guest too strongly, by 438% of the measured size.", "clean_boundary": {"method": "r²SCAN", "crystal": "CsCl type", "sigma": 5, "disorientation_deg": 36.87, "energy_J_m2": 1.189, "excess_volume_A": 0.34, "work_of_separation_J_m2": 3.28, "roomiest_hole_radius_A": 1.98, "roomiest_hole_radius_in_the_bulk_A": 1.6, "repeat_in_coincidence_cells": 1, "found_by": "A search of 932 trials on interatomic potentials, ranked by the learned PET-MAD, varied the grains' slide, the boundary's number of atoms and its repeat, at the crystal's composition. r²SCAN relaxed the lowest candidates, and this is the lowest of those that ended soundly, or the simplest that ties with it."}, "in_the_perfect_crystal": [{"form": "in place of Ni", "r²SCAN": {"site_without_the_guest": {"neighbours": "8 Al at a mean 2.48 Å and 6 Ni at a mean 2.86 Å", "Voronoi_volume_A3": 11.7}, "guest_to_neighbours_A": {"Al": [2.55, 2.55, 2.55, 2.55, 2.55, 2.55, 2.56, 2.56], "Ni": [2.88, 2.89, 2.89, 2.9, 2.9, 2.9]}, "guest_Voronoi_volume_A3": 12.6, "largest_move_of_the_host_A": 0.08, "guest_Bader_charge_e": -2.03}}], "at_the_boundary": [{"form": "in place of Ni, 0.3 Å from the plane", "such_places_per_nm2": 5.45, "r²SCAN": {"site_without_the_guest": {"neighbours": "6 Al at a mean 2.48 Å and 6 Ni at a mean 2.72 Å", "Voronoi_volume_A3": 12.1}, "guest_off_that_site_A": 0.38, "guest_to_neighbours_A": {"Ni": [2.18, 2.27, 2.45], "Al": [2.46, 2.51, 2.61, 2.63, 2.66, 2.69]}, "guest_Voronoi_volume_A3": 12.4, "largest_move_of_the_host_A": 0.23, "guest_Bader_charge_e": -1.66, "segregation_energy_eV": -1.49}}, {"form": "in place of Ni, 1.6 Å from the plane (the tightest site)", "such_places_per_nm2": 5.45, "r²SCAN": {"site_without_the_guest": {"neighbours": "6 Al at a mean 2.41 Å and 6 Ni at a mean 2.69 Å", "Voronoi_volume_A3": 11.3}, "guest_to_neighbours_A": {"Ni": [2.2, 2.2, 2.69], "Al": [2.54, 2.54, 2.56, 2.56, 2.6, 2.61]}, "guest_Voronoi_volume_A3": 11.9, "largest_move_of_the_host_A": 0.16, "guest_Bader_charge_e": -1.54, "segregation_energy_eV": -1.31}}, {"form": "off its site, 0.5 Å from the plane, with one Ni site left empty 1.9 Å away", "such_places_per_nm2": 5.45, "r²SCAN": {"site_without_the_guest": {"neighbours": "7 Al at a mean 2.44 Å and 5 Ni at a mean 2.84 Å", "Voronoi_volume_A3": 12.1}, "guest_off_that_site_A": 1.9, "guest_to_neighbours_A": {"Ni": [2.16, 2.22, 2.29, 2.39], "Al": [2.25, 2.31, 2.39, 2.75]}, "guest_Voronoi_volume_A3": 12.0, "largest_move_of_the_host_A": 0.45, "segregation_energy_eV": -1.16}}, {"form": "in place of Ni, 2.7 Å from the plane", "such_places_per_nm2": 5.45, "r²SCAN": {"site_without_the_guest": {"neighbours": "8 Al at a mean 2.51 Å and 6 Ni at a mean 2.82 Å", "Voronoi_volume_A3": 11.9}, "guest_off_that_site_A": 0.46, "guest_to_neighbours_A": {"Ni": [2.28, 2.38, 2.49], "Al": [2.52, 2.55, 2.56, 2.65, 2.66, 2.68, 2.7, 2.9]}, "guest_Voronoi_volume_A3": 12.5, "largest_move_of_the_host_A": 0.47, "guest_Bader_charge_e": -1.53, "segregation_energy_eV": -0.65}}, {"form": "in place of Ni, 2.6 Å from the plane (the roomiest site)", "such_places_per_nm2": 5.45, "r²SCAN": {"site_without_the_guest": {"neighbours": "8 Al at a mean 2.50 Å and 5 Ni at a mean 2.84 Å", "Voronoi_volume_A3": 12.1}, "guest_off_that_site_A": 0.58, "guest_to_neighbours_A": {"Ni": [2.34, 2.43], "Al": [2.46, 2.47, 2.54, 2.54, 2.67, 2.68, 2.79, 3.01]}, "guest_Voronoi_volume_A3": 13.3, "largest_move_of_the_host_A": 0.54, "guest_Bader_charge_e": -1.93, "segregation_energy_eV": -0.48}}], "lowest_form": {"segregation_energy_eV": {"r²SCAN": -1.49, "PBEsol": -1.38, "RPBE": -1.26}, "agreement": "The methods agree on the sign. In r²SCAN, PBEsol and RPBE the boundary binds the guest. They span 0.23 eV, or 15% of the largest."}, "cohesion": {"method": "The cell is parted at the weakest cut that was found for the clean boundary (others may be as weak) by 13 Å of vacuum, with a dipole correction, and relaxed. The change in the work of separation is the guest's energy on the faces less that in its lowest form at the boundary (Rice and Wang's measure), so a positive one strengthens it and a negative one embrittles it. This is ideal brittle parting, with no plasticity, and it matters only as far as the guest gathers there. r²SCAN relaxed 4 of the potential's forms on the faces.", "lab_check": "Too few measurements could be compared to pass or fail our changes to cohesion in conducting compounds. r²SCAN had the right sign for 0 of 2 guests that mechanical tests find to strengthen NiAl's boundaries, or for 2 of 2 with the guest left where the cut finds it. No other compound was checked.", "doubts": ["Some of these results are doubtful; see the notes after them."], "with_the_guest_in_its_lowest_form_on_or_just_under_either_face": {"form": "0.4 Å beyond the outermost plane of a face that ends in Al and Ni, with one Ni site left empty 2.3 Å away", "r²SCAN": {"site_without_the_guest": {"neighbours": "4 Al at a mean 2.39 Å and 4 Ni at a mean 2.82 Å"}, "guest_off_that_site_A": 2.31, "guest_to_neighbours_A": {"Ni": [2.21, 2.24, 2.25], "Al": [2.48, 2.82]}, "largest_move_of_the_host_A": 0.15, "guest_Bader_charge_e": -0.75, "change_in_work_function_eV": 0.18, "segregation_energy_eV": -3.73}, "change_in_work_of_separation_eV_per_guest": {"r²SCAN": -2.24, "PBEsol": -2.03, "RPBE": -1.86}, "at_this_coverage": {"r²SCAN": {"J_m2": -0.49, "percent_of_the_clean_work": -14.9}}, "agreement": "The methods agree on the sign. In r²SCAN, PBEsol and RPBE it lowers the work of separation of the boundary. They span 0.38 eV, or 17% of the largest."}, "with_the_guest_left_where_that_cut_finds_it": {"form": "in place of Ni, 0.1 Å beyond the outermost plane of a face that ends in Al and Ni", "r²SCAN": {"site_without_the_guest": {"neighbours": "4 Al at a mean 2.39 Å and 4 Ni at a mean 2.82 Å"}, "guest_off_that_site_A": 0.37, "guest_to_neighbours_A": {"Ni": [2.36, 2.67], "Al": [2.43, 2.48, 2.54, 2.62]}, "largest_move_of_the_host_A": 0.33, "guest_Bader_charge_e": -1.51, "change_in_work_function_eV": -0.06, "segregation_energy_eV": -2.93}, "change_in_work_of_separation_eV_per_guest": {"r²SCAN": -1.44, "PBEsol": -1.28, "RPBE": -1.22}, "at_this_coverage": {"r²SCAN": {"J_m2": -0.31, "percent_of_the_clean_work": -9.6}}, "agreement": "The methods agree on the sign. In r²SCAN, PBEsol and RPBE it lowers the work of this parting, which isn't the easiest. They span 0.22 eV, or 15% of the largest."}, "notes_on_the_results": {"doubts": ["In r²SCAN, on the faces, the cell without the guest is magnetic, which may be an artefact."]}}, "structure": {"about": "The lowest form at the boundary, relaxed in r²SCAN, in Å, from the guest outwards. The boundary is normal to z.", "cell": [[5.728, 6.404, 0.0], [-5.728, 6.404, 0.0], [0.0, 0.0, 28.848]], "atoms": "P 0.00 0.00 0.00; Ni 1.12 0.62 1.77; Ni -1.54 0.52 1.58; Ni 2.44 -0.01 -0.24; Al 1.17 -2.05 -0.71; Al 1.12 0.82 -2.09; Al -0.25 -1.46 2.15; Al -1.74 -1.86 -0.66; Al -0.27 2.51 0.84; Al -1.67 0.76 -1.97; Ni -0.31 -1.21 -2.73; Ni -0.31 2.81 -1.57; Ni -3.23 0.04 -0.24; Al 2.59 -1.38 2.01; Al 2.58 2.37 0.83; Al -0.29 1.23 3.53; Ni 2.50 -1.16 -2.64; Al -3.14 -1.35 1.98; Al -3.11 2.32 0.85; Ni 2.52 2.71 -1.53; Ni -0.37 -3.70 -1.52; Al -0.29 -4.06 0.85; Ni -0.32 1.43 -3.94; Ni -3.12 -1.13 -2.63; Ni 1.18 -0.75 4.05; Ni 1.15 3.15 2.75; Ni -3.09 2.63 -1.52; Ni 3.97 0.58 1.69; Al 3.97 -1.84 -0.67; Ni -1.71 -0.76 4.02; Ni 1.19 -3.30 2.74; Al 3.94 0.77 -2.01; Ni -1.70 3.13 2.74; Al 2.60 1.23 3.52; Ni -1.74 -3.27 2.74; Al 1.13 -3.09 -3.36; Al 1.12 4.55 -0.67; Al 1.12 -0.50 -4.61; Al -3.11 1.19 3.45; Al -1.75 -3.06 -3.38; Al 1.14 3.39 -3.39; Ni -4.60 0.58 1.71; Al -1.72 -0.50 -4.61; Ni 2.55 1.44 -4.00; Al -1.76 3.38 -3.38; Al -4.61 0.79 -2.04; Ni -3.14 1.41 -3.95; Al -0.27 -2.65 4.69; Ni 5.41 0.05 -0.25; Al -0.29 5.07 2.01; Ni 4.02 -0.76 4.04; Ni 1.15 1.88 5.38; Ni -0.30 -2.43 -5.29; Ni -0.32 5.28 -2.68; Ni -1.73 1.87 5.36; Al 2.59 -2.64 4.68; Al -0.28 -0.08 5.98; Al -0.28 3.77 4.69; Al 3.97 -0.49 -4.60; Ni -4.57 -0.76 4.02; Al -3.14 -2.63 4.69; Al -0.29 -5.19 3.49; Ni 2.54 -2.40 -5.26; Al 1.12 2.08 -5.91; Ni -0.33 -5.00 -3.95; Al -1.73 2.07 -5.90; Al -4.59 -0.49 -4.59; Al 2.59 -0.07 5.99; Ni -0.30 0.16 -6.54; Ni -3.16 -2.39 -5.26; Ni -0.31 4.02 -5.25; Al -3.14 -0.08 5.97; Ni 1.16 -1.98 6.59; Ni 4.03 1.88 5.38; Ni 2.55 0.16 -6.54; Ni -1.71 -1.99 6.60; Ni 1.16 -4.54 5.35; Ni -3.16 0.15 -6.53; Al 1.14 -4.35 -5.89; Al 1.13 -1.78 -7.17; Al -1.74 -4.34 -5.91; Al -1.73 -1.78 -7.17; Al -0.29 2.49 7.28; Ni 1.15 0.55 7.92; Ni 1.15 4.42 6.59; Al 5.45 -0.07 5.97; Ni -1.72 0.55 7.91; Al 2.59 2.49 7.28; Ni -1.71 4.42 6.59; Al -0.27 -3.92 7.28; Ni -0.30 2.69 -7.85; Al -3.15 2.49 7.27; Al 3.99 -1.78 -7.16; Ni 5.42 0.15 -6.52; Al 1.13 0.79 -8.47; Al 1.13 4.62 -7.17; Al -0.28 -1.37 8.54; Al -1.73 0.78 -8.47; Ni -0.29 -3.71 -7.84; Ni 2.56 2.69 -7.85; Ni -3.16 2.68 -7.84; Ni 4.02 0.55 7.92; Al 2.58 -1.37 8.54; Ni -0.30 -1.15 -9.07; Ni -4.57 0.55 7.91; Al -3.14 -1.37 8.54; Al 4.00 0.79 -8.46; Ni 2.57 -1.15 -9.07; Al -4.59 0.78 -8.46; Ni -3.16 -1.16 -9.07; Ni 1.15 3.10 9.19; Ni 1.15 -3.31 9.19; Ni -1.72 3.10 9.19; Al -0.28 5.03 8.54; Al -0.29 1.20 9.84; Ni -1.71 -3.31 9.20; Al 2.58 1.20 9.84; Al 1.14 -3.05 -9.75; Al -1.73 -3.05 -9.75; Al 1.13 3.35 -9.76; Al -3.15 1.19 9.84; Al -1.73 3.35 -9.76; Ni -0.30 5.25 -9.07; Ni -0.30 1.48 -10.41; Ni 1.15 -0.72 10.47; Ni -1.72 -0.72 10.47; Ni 2.57 1.48 -10.41; Ni -3.16 1.48 -10.41; Al 1.14 -0.50 -10.94; Al -1.72 -0.50 -10.94; Al -0.28 -5.21 9.84; Ni 4.01 -0.71 10.47; Al -0.28 -2.65 11.07; Ni -4.58 -0.72 10.47; Ni -0.29 -4.92 -10.40; Al 4.00 -0.50 -10.94; Al 2.58 -2.64 11.07; Al -0.29 3.76 11.07; Al -3.15 -2.65 11.07; Al -4.59 -0.50 -10.94; Ni -0.29 -2.43 -11.69; Ni 1.14 1.87 11.78; Ni -1.72 1.87 11.78; Ni 2.57 -2.42 -11.69; Ni -3.15 -2.42 -11.69; Ni -0.29 3.98 -11.69; Al -0.29 -0.07 12.40; Ni 4.01 1.87 11.78; Al 1.14 2.09 -12.44; Al 2.58 -0.07 12.40; Ni 1.15 -4.53 11.78; Ni -0.29 0.14 -12.72; Al -1.72 2.09 -12.44; Al -3.15 -0.07 12.40; Ni 2.58 0.14 -12.72; Ni 1.14 -1.99 12.90; Ni -3.15 0.14 -12.72; Ni -1.72 -1.99 12.90; Al 1.14 -4.32 -12.44; Al -1.72 -4.32 -12.44; Al 5.44 -0.07 12.40; Ni 1.14 4.41 12.90; Al 1.14 -1.64 -13.58; Ni -1.72 4.41 12.90; Al -1.72 -1.64 -13.58; Ni 5.44 0.14 -12.72; Al -0.29 2.59 13.77; Ni 1.14 0.68 14.17; Al 2.58 2.59 13.77; Al 4.01 -1.64 -13.58; Al -0.29 -3.81 13.77; Ni -1.72 0.68 14.17; Al -3.15 2.59 13.77; Al 1.14 4.76 -13.58; Ni 4.01 0.68 14.17; Ni -4.58 0.68 14.17"}, "run_times": ["relaxations with the learned potential PET-MAD, which propose the guest's sites, 3 runs (128 to 176 atoms): 58 to 186 s each on 16 vCPUs (AMD EPYC, Intel Xeon).", "r²SCAN relaxation, 11 runs (128 to 176 atoms): 86 to 856 s each on 8 vCPUs (AMD EPYC, Intel Xeon).", "r²SCAN single point, with a search for lower electronic states, in the DFT code, 3 runs (128 to 176 atoms): 30 to 138 s each on one H200.", "PBEsol stresses of the perfect crystal, for its lattice, in the DFT code (2 atoms): 5 s on 16 vCPUs (AMD EPYC).", "PBEsol single point, with a search for lower electronic states, in the DFT code, 2 runs (128 to 176 atoms): 17 to 21 s each on one H200.", "PBEsol single point, with a search for lower electronic states, in the DFT code, 3 runs (128 to 176 atoms): 56 to 748 s each on 16 vCPUs (AMD EPYC, Intel Xeon 6975P-C).", "RPBE stresses of the perfect crystal, for its lattice, in the DFT code (2 atoms): 7 s on 16 vCPUs (AMD EPYC).", "RPBE single point, with a search for lower electronic states, in the DFT code, 3 runs (128 to 176 atoms): 18 to 34 s each on one H200.", "RPBE single point, with a search for lower electronic states, in the DFT code, 3 runs (128 to 176 atoms): 88 to 873 s each on 16 vCPUs (AMD EPYC, Intel Xeon).", "r²SCAN single point, with a search for lower electronic states, in the DFT code, 6 runs (176 atoms): 597 to 2,252 s each on 16 vCPUs (AMD EPYC, AMD EPYC 9755, Intel Xeon).", "r²SCAN relaxation (176 atoms): 12 s on one H100.", "r²SCAN relaxation, 5 runs (176 atoms): 150 to 807 s each on 16 vCPUs (AMD EPYC, Intel Xeon).", "r²SCAN single point, with a search for lower electronic states, in the DFT code, 2 runs (176 atoms): 1,150 to 1,394 s each on 32 vCPUs (AMD EPYC, Intel Xeon).", "PBEsol single point, with a search for lower electronic states, in the DFT code, 2 runs (176 atoms): 33 to 36 s each on one H100.", "RPBE single point, with a search for lower electronic states, in the DFT code (176 atoms): 37 s on one H100."]}